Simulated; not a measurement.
{"formula": "Ba2ZnSe2F2", "space_group": "P-4m2", "property": "electric field gradients and quadrupole couplings", "method": {"name": "r²SCAN", "program": "dft", "known_error": "In our tests on 74 crystals, 83 quadrupole couplings of various elements lay typically 10% from the measured ones, and within 25% four times in five, though small ones can be far off."}, "notes": ["The gradients are for atoms at rest. Vzz is the tensor's principal value of largest size. A coupling is the size of eQVzz/h, for the isotope's tabulated quadrupole moment Q (Stone, IAEA, INDC(NDS)-0833, 2021). A site's number counts its element's sites in the structure's order.", "The remaining notes are on the crystal's structure and ground state.", "The gap in r²SCAN is typically 20 to 30% too narrow, by our tests."], "caution": "Some of these results are doubtful; see the notes after them.", "structure": {"cell": {"a": 4.223, "c": 9.198}, "sites": [["Ba", "2g", 0, 0.5, 0.3296], ["Zn", "1a", 0, 0, 0], ["Se", "2g", 0, 0.5, 0.8485], ["F", "1c", 0.5, 0.5, 0.5], ["F", "1d", 0, 0, 0.5]], "relaxed_in": "r²SCAN", "starting_structure": "a calculated one from the Open Quantum Materials Database"}, "values": {"sites": {"Ba": {"Vzz_1e21_V_per_m2": -3.03, "asymmetry": 0.16, "isotope": "137Ba", "quadrupole_coupling_size_MHz": 17.3, "highest_NQR_line_MHz": 8.68}, "Zn": {"Vzz_1e21_V_per_m2": 1.79, "asymmetry": 0.0, "Vzz_axis": "along c", "isotope": "67Zn", "quadrupole_coupling_size_MHz": 5.29, "highest_NQR_line_MHz": 1.59}, "Se": {"Vzz_1e21_V_per_m2": -19.9, "asymmetry": 0.95}, "F1": {"Vzz_1e21_V_per_m2": 0.74, "asymmetry": 0.0}, "F2": {"Vzz_1e21_V_per_m2": 1.11, "asymmetry": 0.0}}}, "ground_state": {"method": "r²SCAN", "program": "dft", "energy_above_hull_meV_per_atom": 20, "magnetic_order": "none"}, "notes_on_the_results": {"notes": ["Where the asymmetry is near 1, Vzz's sign and axis say little."]}, "run_times": {"this_property": ["r²SCAN single point with electric field gradients (7 atoms, 256 k-points): 11 s on 4 vCPUs (AMD EPYC)."]}}